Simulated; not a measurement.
{"formula": "AuGa2Se4", "space_group": "P-42m", "property": "plasma frequency and Fermi velocity", "method": {"name": "r²SCAN+rVV10", "program": "The DFT code and BoltzTraP2 26.3.1", "known_error": "In our tests on 28 metals, its plasma frequencies missed the measured ones by 13% in the median and were mostly too high, most of all in the magnets Fe and FeSn, at 1.7 and 2.6 times the measured."}, "notes": ["BoltzTraP2 interpolated the bands from 120 irreducible k-points. The sums over the Fermi surface are at 300 K, without spin–orbit coupling. The plasma frequency is Drude's, unscreened. All electrons are taken to have one mean free path λ, which isn't calculated. Correlations that make electrons heavier are left out."], "values": {"plasma_frequency_eV": 2.65, "rms_fermi_velocity_1e5_m_per_s": 3.63, "resistivity_times_mean_free_path_1e-16_ohm_m2": 26.7, "lowest_plasma_frequency_eV": 1.24, "highest_plasma_frequency_eV": 3.13, "resistivity_times_mean_free_path_along_best_axis_1e-16_ohm_m2": 20.0, "resistivity_times_mean_free_path_along_worst_axis_1e-16_ohm_m2": 78.9}, "structure": {"cell": {"a": 5.304, "c": 6.096}, "sites": [["Au", "1a", 0, 0, 0], ["Ga", "2f", 0.5, 0, 0.5], ["Se", "4n", 0.2735, 0.2735, 0.252]], "relaxed_in": "r²SCAN+rVV10", "starting_structure": "a calculated one from the Alexandria database"}, "ground_state": {"method": "r²SCAN+rVV10", "program": "dft", "energy_above_hull_meV_per_atom": 96, "magnetic_order": "none"}, "notes_on_the_results": {"notes": ["The plasma frequency is 3.13 eV in the ab plane and 1.24 along c, with a root mean square of 2.65. On their own k-mesh, these sums have 0.50 states per eV and atom at the Fermi level.", "The resistivity times λ is 20.0 × 10⁻¹⁶ Ω m² in the ab plane and 78.9 along c, with a harmonic mean of 26.7."]}, "run_times": {"this_property": ["r²SCAN+rVV10 single point with band energies (7 atoms, 256 k-points, bands at 58 k-points): 20 s on 4 vCPUs (AMD EPYC).", "r²SCAN+rVV10 single point with band energies, 2 runs (7 atoms, 256 k-points): 8 s (bands at 120 k-points) and 12 s (bands at 320 k-points) on 16 vCPUs (AMD EPYC).", "BoltzTraP2, band interpolation and Boltzmann transport, 2 runs (7 atoms, 3 bands): 2 s (120 irreducible k-points) and 3 s (58 irreducible k-points) on 4 vCPUs (Intel Xeon).", "Together these used 7.0 vCPU-minutes."]}}